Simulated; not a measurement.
{"formula": "NiRu2Ir2", "space_group": "C2/c", "property": "magnetic ground state among collinear orders", "method": {"name": "r²SCAN", "program": "dft", "known_error": "On metals of V to Ni other than oxides and halides in our tests, it told rightly whether a magnet has a net moment or is an antiferromagnet in 82 of 96, made strong magnets' net moments 14% too large on average, and gave moments to 13 of 22 that have no magnetic order. Its competing phases and elements may have used any of our builds. Put on one zero, their energies agreed within 0.13 meV per atom in nine of ten, but about one magnetic run in fifty ended in another state."}, "notes": ["The moments are spins alone, and a site's is that within a sphere whose radius is about 0.4 of its atom's shortest bond.", "The values with spin–orbit coupling rest on a further run, with no atom moved and the spins started along c. All the others leave it out.", "Moments that are too large can reverse the polarisation's sign, as they do in iron.", "In our tests r²SCAN made most magnetic metals' net moments too large, a few by over half. A weak moment can be several times too large, and even a large one may not be real."], "caution": "Some of these results are doubtful; see the notes after them.", "structure": {"cell": {"a": 9.012, "b": 4.641, "c": 6.806, "beta": 111.11}, "sites": [["Ni", "4e", 0, 0.1659, 0.25], ["Ru", "8f", 0.1021, 0.3325, 0.9494], ["Ir", "8f", 0.1961, 0.165, 0.6449]], "relaxed_in": "r²SCAN", "starting_structure": "a calculated one from the Alexandria database"}, "values": {"magnetic_order": "ferromagnetic", "kind_of_order_is_decided_in_this_method": true, "net_moment_μB_per_formula_unit": 0.79, "magnetisation_T": 0.14, "site_moments_μB": {"Ni": 0.44, "Ru": 0.09, "Ir": 0.1}, "spin_polarisation_at_fermi_level_percent": -2, "with_spin_orbit": {"sizes_of_spin_moments_μB": {"Ni": 0.37}, "net_spin_moment_μB_per_formula_unit": 0.67}, "without_it_on_the_same_k_points": {"sizes_of_spin_moments_μB": {"Ni": 0.46}, "net_spin_moment_μB_per_formula_unit": 0.83}, "list_of_orders": [{"order": "parallel spins", "energy_meV_per_magnetic_atom": 0}, {"order": "spins opposed in half of the Ni–Ni pairs at 4.64 Å (0.2 μB on Ni)", "energy_meV_per_magnetic_atom": 6.6}, {"order": "no moments", "energy_meV_per_magnetic_atom": 7.2}]}, "ground_state": {"method": "r²SCAN", "program": "dft", "energy_above_hull_meV_per_atom": 62}, "notes_on_the_results": {"notes": ["By their coarse meshes of k-points, the list's energies can be several meV off.", "The polarisation is averaged over about 0.1 eV, and is negative since it favours the minority spin.", "DFT often gives a metal weak moments that the real one lacks, so this one's may not be real.", "This is the lowest state found from 11 collinear starts. The list's distances and energies, per Ni, are from rougher runs with fewer k-points, on the structure relaxed from parallel spins. With the two compared states relaxed and with the full k-points, the best other state, which has no moments, lies 5.9 meV per Ni higher."]}}